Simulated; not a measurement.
{"formula": "MgPd3Ga", "space_group": "Cmcm", "property": "orbital make-up of the electronic states", "method": {"name": "r²SCAN, with Löwdin's projections of the states", "program": "our DFT code", "known_error": "In our tests on 61 crystals, our DFT code and VASP agreed within 0.05 eV on a centre and 1 point on a share nine times in ten, but another choice of orbitals often changes a share by 10 to 60% of itself, and typically moves a centre by 0.1 eV, or by 0.3 for an early metal's d and 0.7 for a metal's p."}, "notes": ["Our DFT code projects the states on free atoms' orbitals, made orthogonal by Löwdin's method, and our own script averages over energy, so counts and shares are approximate.", "A shell's centre is the mean energy of the middle 80% of its filled states, over all its element's atoms, and its marks are the means around their 10% and 90% points. Its count includes its share of the bonds, so a formally empty shell has one too.", "Energies are from the Fermi level, and states are counted down to −12 eV, or −17 for Ga 4s and Ga 4p. A shell may have gaps between its marks, so its centre is a mean and needn't be a level. Weight in a distant band can pull a mark far out, and the centre too.", "Densities of states are of both spins, and are converged to about 5%, except beside narrow peaks and in dips. Those at the Fermi level are averaged over about 0.1 eV, so beside a steep edge they take in its tail.", "The rest of the states lies in shells that aren't named, such as most elements' outer s, or in no orbital, as between the atoms. Most metals' empty p shells aren't projected on, so their neighbours' counts and shares take in part of that weight."], "structure": {"cell": {"a": 4.318, "b": 15.887, "c": 4.323}, "sites": [["Mg", "4c", 0, 0.1499, 0.25], ["Pd", "4c", 0, 0.5576, 0.25], ["Pd", "4c", 0, 0.7503, 0.25], ["Pd", "4c", 0, 0.9416, 0.25], ["Ga", "4c", 0, 0.3537, 0.25]], "relaxed_in": "r²SCAN", "starting_structure": "a calculated one from the Alexandria database"}, "values": {"filled_shells": {"Pd 4d": {"electrons_per_atom": 9.4, "centre_eV": -3.15, "lower_mark_eV": -4.8, "upper_mark_eV": -1.5}, "Ga 4s": {"electrons_per_atom": 1.2, "centre_eV": -7.26, "lower_mark_eV": -8.8, "upper_mark_eV": -2.0}, "Ga 4p": {"electrons_per_atom": 2.4, "centre_eV": -3.74, "lower_mark_eV": -5.8, "upper_mark_eV": -0.5}}, "states_at_the_fermi_level_per_eV_per_atom": 0.37, "mean_states_per_eV_per_atom_in_ranges_from_the_fermi_level": {"−1.5 to 0 eV": 0.51, "−0.3 to 0 eV": 0.38, "0 to 0.3 eV": 0.33, "0 to 1.5 eV": 0.31}, "shares_at_the_fermi_level_percent": {"Pd 4d": 44, "Ga 4p": 29, "Ga 4s": 4, "the rest": 23}, "states_at_the_fermi_level_per_eV_per_atom_of_its_element": {"Pd 4d": 0.27, "Ga 4s": 0.066, "Ga 4p": 0.54}}, "ground_state": {"method": "r²SCAN", "program": "our DFT code", "energy_above_hull_meV_per_atom": 54, "magnetic_order": "none"}, "notes_on_the_results": {"notes": ["Within 1.5 eV of the Fermi level the density of states, per eV and atom and averaged over about 0.1 eV, is highest (1.35) at the lower end of that range. Within 1.5 eV of the Fermi level it is lowest (0.25) at the upper end of that range."]}, "run_times": {"this_property": ["Our DFT code, r²SCAN single point with density of states (10 atoms, 648 k-points, 3,840-point k-mesh for the density of states): 55 s on 16 vCPUs (AMD EPYC)."]}}